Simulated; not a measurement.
{"material": "amorphous Al₀.₈Ga₀.₂O₁.₅ on monolayer MoSe₂", "family": "amorphous insulators on monolayer channels", "design": {"channel": "MoSe2", "host": "Al", "guest": "Ga", "share": 0.2, "nitrogen": 0}, "what": "one periodic stack of amorphous Al₀.₈Ga₀.₂O₁.₅ and monolayer MoSe₂, with two interfaces", "formula": "Al48Ga12Mo12H8O94Se24", "method": "A stack is periodic, with one perfect trigonal prismatic sheet of 12 formula units between the two faces of a film of the insulator. The film was melted and quenched alone by the learned potential PET-MAD, with every mass set to 25 u, and four hydrogens on each face, which extra anions balance (two H₂O in an oxide). Restraints kept it within 21 Å, the anions apart, and each hydrogen on an anion near its face. That potential, with D3's dispersion, laid the sheet on the film and set the stack's height. Then r²SCAN+rVV10 relaxed its atoms for up to about eight steps at Γ, and r²SCAN at one other k-point lined up the sheet and the film's middle by the potentials at their atoms. The insulator's edges are medians over 6 cells of the glass alone, which PET-MAD quenched and r²SCAN relaxed. They are from PBE0 with 1/ε∞ of exact exchange, in one snapshot of PET-MAD's zero-point and 300 K vibrations. The sheet is cut from the 2H crystal, as r²SCAN+rVV10 relaxes that. Its edges are the free sheet's in HSE06, each moved as spin–orbit coupling moves r²SCAN's. The code is our DFT code, but for the crystal, the spin–orbit shifts and the glass's ε∞, which are VASP's.", "check_against_measurements": {"summary": "This method failed its check, against 20 barriers for holes by photoemission on MoS₂ and WS₂ of one or more layers. A change of insulator was 1.31 eV off (root mean square), where 0.5 was allowed and predicting no change gives 1.28. The values were 1.0 eV off, and the worst, one each of TiO₂ and ZnO, 2.5 eV. Three changes of channel on silica were 0.95 eV off, against 0.57. Six conduction edges by internal photoemission were from 0.4 eV too low to 1.4 eV too high. These figures are from before hydrogen was tethered to the anions in the melt. The channel's gap, which the barrier for electrons subtracts, is unchecked, as are the density, the permittivity and the bonds.", "properties": {}}, "caveats": ["The barriers rest on the dipoles of the film's faces, which the potential and the assumed amount of hydrogen set, and the standard errors leave that out. The potential feels no long-range field, and nothing keeps a film unpolarised. So a stack's barriers are for the film's middle, between faces whose own can differ by 2 eV. An insulator that is grown on a sheet may meet it quite differently, and its screening of the sheet's gap isn't included.", "A stack has a gap if r²SCAN gives it over 0.3 eV at its one k-point. The others are averaged in, and the mean is unsound if they are the majority.", "By our own rule, a cell is partly crystallised if its cations' strongest Bragg peak is over half a perfect crystal's. Glassy ones have 0.15 to 0.4 of it, and some lie between.", "The hybrid's gaps of these glasses can miss those of real films by about 2 eV either way. Silica's is 9.9 eV against a measured 8.9 (Afanas'ev and Stesmans, 2000).", "The quick quench leaves defects in some films, such as molecules of water, or silicon with under four anions."], "this_stack": {"electron_barrier_ev": 0.828, "hole_barrier_ev": 3.973, "r2scan_gap_at_one_k_point_ev": 2.002}, "mean_of_all_stacks": {"electron_barrier_ev": 1.09, "hole_barrier_ev": 3.712, "percent_with_a_gap": 100.0}, "partly_crystallised": false, "strongest_bragg_peak_of_the_cations": 0.163, "closest_pair_across_without_hydrogen": {"atoms": "Se–O", "angstrom": 2.89}, "hydrogens_on_no_anion": 0, "oxygens_with_two_or_more_hydrogens": 0, "quench_ps": 14.4, "structure_from_learned_potential": {"lattice_angstrom": [[11.46, 0.0, 0.0], [-5.73, 9.924, 0.0], [0.0, 0.0, 25.321]], "sites_fractional": [["Mo", 0.1608, 0.6442, 0.0577], ["Se", 0.8268, 0.3103, 0.992], ["Se", 0.8289, 0.312, 0.1232], ["Mo", 0.3276, 0.9771, 0.0581], ["Se", 0.9948, 0.6447, 0.992], ["Se", 0.9948, 0.6444, 0.1224], ["Mo", 0.1611, 0.1443, 0.0573], ["Se", 0.8282, 0.8112, 0.9919], ["Se", 0.8282, 0.8112, 0.123], ["Mo", 0.3281, 0.4789, 0.058], ["Se", 0.9946, 0.1441, 0.9918], ["Se", 0.9945, 0.1446, 0.1225], ["Mo", 0.4958, 0.8116, 0.0584], ["Se", 0.1618, 0.4785, 0.9921], ["Se", 0.1591, 0.4771, 0.122], ["Mo", 0.4947, 0.3112, 0.0577], ["Se", 0.1608, 0.9764, 0.9928], ["Se", 0.1607, 0.9783, 0.1232], ["Mo", 0.6628, 0.6452, 0.0575], ["Se", 0.3281, 0.3131, 0.9927], ["Se", 0.3273, 0.3112, 0.1227], ["Mo", 0.828, 0.9773, 0.0577], ["Se", 0.4951, 0.6452, 0.9925], ["Se", 0.4965, 0.6451, 0.123], ["Mo", 0.6622, 0.1451, 0.0584], ["Se", 0.3291, 0.8104, 0.9934], ["Se", 0.3277, 0.8106, 0.1235], ["Mo", 0.828, 0.4774, 0.0574], ["Se", 0.4955, 0.1441, 0.9932], ["Se", 0.4941, 0.1445, 0.1233], ["Mo", 0.9939, 0.8107, 0.0577], ["Se", 0.661, 0.4777, 0.992], ["Se", 0.6617, 0.4778, 0.1227], ["Mo", 0.9935, 0.311, 0.0571], ["Se", 0.6612, 0.9785, 0.9927], ["Se", 0.6624, 0.9784, 0.1238], ["Al", 0.9516, 0.5169, 0.6038], ["Ga", 0.4579, 0.7347, 0.7496], ["O", 0.0959, 0.2847, 0.2423], ["O", 0.0969, 0.4522, 0.4442], ["O", 0.7548, 0.7174, 0.33], ["O", 0.3084, 0.3795, 0.4491], ["O", 0.5783, 0.8579, 0.5945], ["O", 0.339, 0.7443, 0.8019], ["O", 0.1687, 0.3566, 0.5447], ["O", 0.6419, 0.2915, 0.2411], ["O", 0.7465, 0.2346, 0.3431], ["Al", 0.1586, 0.6297, 0.7934], ["Al", 0.2939, 0.1868, 0.8387], ["O", 0.0333, 0.6915, 0.5894], ["Al", 0.4023, 0.8499, 0.4013], ["Al", 0.953, 0.021, 0.5258], ["O", 0.0248, 0.138, 0.4654], ["Al", 0.7023, 0.728, 0.4925], ["O", 0.4312, 0.3196, 0.8046], ["O", 0.8211, 0.1464, 0.2601], ["Ga", 0.3466, 0.4248, 0.779], ["O", 0.6979, 0.1092, 0.5352], ["O", 0.8491, 0.594, 0.2407], ["O", 0.0538, 0.7348, 0.3173], ["O", 0.3225, 0.1493, 0.9007], ["Ga", 0.6389, 0.1257, 0.4699], ["Al", 0.4374, 0.1469, 0.5568], ["O", 0.5968, 0.5169, 0.628], ["O", 0.5321, 0.0208, 0.81], ["Al", 0.6846, 0.4528, 0.2574], ["Ga", 0.7597, 0.0458, 0.7516], ["Al", 0.1672, 0.9775, 0.5213], ["Al", 0.4359, 0.8662, 0.8516], ["O", 0.3404, 0.8227, 0.331], ["O", 0.6328, 0.4034, 0.5187], ["O", 0.9661, 0.5044, 0.3663], ["O", 0.2098, 0.5684, 0.3421], ["Al", 0.258, 0.7869, 0.6906], ["O", 0.746, 0.734, 0.4266], ["Al", 0.2399, 0.2586, 0.5694], ["Al", 0.1283, 0.6332, 0.4723], ["Al", 0.0738, 0.4347, 0.3739], ["Al", 0.6905, 0.5822, 0.3809], ["Al", 0.1941, 0.8774, 0.8399], ["O", 0.7287, 0.7056, 0.8513], ["O", 0.3693, 0.5677, 0.602], ["O", 0.5844, 0.5263, 0.2505], ["O", 0.2568, 0.009, 0.2938], ["O", 0.7468, 0.4831, 0.3252], ["O", 0.0264, 0.2844, 0.3396], ["O", 0.744, 0.8547, 0.2425], ["Al", 0.1767, 0.7027, 0.3504], ["O", 0.5552, 0.0411, 0.2984], ["O", 0.1714, 0.6239, 0.7208], ["Al", 0.7227, 0.2396, 0.5814], ["Ga", 0.6732, 0.0491, 0.3569], ["O", 0.6622, 0.3815, 0.7201], ["O", 0.8169, 0.9919, 0.6914], ["O", 0.0847, 0.488, 0.6259], ["O", 0.8441, 0.3994, 0.5543], ["Ga", 0.3982, 0.609, 0.3554], ["O", 0.3033, 0.7701, 0.6248], ["O", 0.2216, 0.0222, 0.8055], ["Al", 0.8177, 0.8529, 0.3754], ["O", 0.5482, 0.573, 0.5112], ["Al", 0.1027, 0.0742, 0.4195], ["O", 0.5663, 0.2072, 0.6012], ["Al", 0.3635, 0.3524, 0.3852], ["O", 0.2082, 0.1869, 0.3707], ["O", 0.5492, 0.822, 0.8734], ["O", 0.3306, 0.2808, 0.2654], ["Ga", 0.1582, 0.2265, 0.3037], ["Al", 0.9368, 0.3314, 0.7971], ["Al", 0.9723, 0.305, 0.2753], ["O", 0.7859, 0.6734, 0.5411], ["O", 0.2896, 0.9873, 0.5699], ["O", 0.2171, 0.4114, 0.727], ["O", 0.3104, 0.4167, 0.3299], ["Al", 0.6051, 0.7383, 0.8338], ["O", 0.4331, 0.8777, 0.7144], ["O", 0.3818, 0.2677, 0.5388], ["Al", 0.2077, 0.5111, 0.5759], ["O", 0.1905, 0.8867, 0.7017], ["Ga", 0.0828, 0.922, 0.3142], ["O", 0.9357, 0.9385, 0.7754], ["O", 0.209, 0.6338, 0.5336], ["O", 0.2218, 0.0581, 0.4587], ["Ga", 0.9629, 0.7229, 0.5248], ["O", 0.9214, 0.1673, 0.7841], ["Al", 0.4093, 0.4689, 0.2679], ["Al", 0.8075, 0.846, 0.7303], ["O", 0.465, 0.6031, 0.7968], ["O", 0.1198, 0.0922, 0.5579], ["Al", 0.9271, 0.5602, 0.3004], ["O", 0.5167, 0.5148, 0.3811], ["O", 0.929, 0.3761, 0.7288], ["O", 0.7705, 0.6922, 0.7061], ["O", 0.157, 0.8128, 0.5063], ["O", 0.4186, 0.1323, 0.7304], ["O", 0.7828, 0.2758, 0.8298], ["O", 0.8746, 0.0563, 0.5823], ["O", 0.0169, 0.0359, 0.2848], ["O", 0.6587, 0.8512, 0.7691], ["Al", 0.7057, 0.9666, 0.5565], ["O", 0.0858, 0.4672, 0.8164], ["O", 0.593, 0.9914, 0.4213], ["Al", 0.1905, 0.272, 0.6863], ["Al", 0.845, 0.0023, 0.2751], ["O", 0.3233, 0.9058, 0.881], ["O", 0.4845, 0.6507, 0.2908], ["O", 0.9455, 0.4365, 0.2658], ["Al", 0.6358, 0.5283, 0.56], ["Al", 0.7736, 0.3172, 0.6945], ["Al", 0.8856, 0.1287, 0.6444], ["Al", 0.3852, 0.9883, 0.3184], ["Al", 0.4377, 0.4996, 0.6537], ["Al", 0.2147, 0.7888, 0.5693], ["O", 0.6778, 0.1427, 0.7278], ["O", 0.1599, 0.1319, 0.7233], ["Al", 0.0901, 0.4462, 0.6961], ["Al", 0.6525, 0.7027, 0.274], ["O", 0.4586, 0.7345, 0.4059], ["O", 0.7993, 0.2233, 0.6391], ["O", 0.4771, 0.1108, 0.4912], ["O", 0.2198, 0.7396, 0.419], ["O", 0.3968, 0.0139, 0.3889], ["Al", 0.7222, 0.5367, 0.6794], ["Al", 0.4429, 0.7377, 0.6261], ["Ga", 0.1389, 0.3302, 0.4724], ["Al", 0.7885, 0.439, 0.4874], ["Al", 0.2337, 0.0303, 0.7341], ["O", 0.4576, 0.2851, 0.4204], ["O", 0.9883, 0.8921, 0.506], ["O", 0.0888, 0.7245, 0.8158], ["Al", 0.0435, 0.1111, 0.7806], ["O", 0.438, 0.4123, 0.7145], ["O", 0.7804, 0.9729, 0.3449], ["Al", 0.3851, 0.1154, 0.4358], ["O", 0.2989, 0.3242, 0.6325], ["Ga", 0.4723, 0.3934, 0.481], ["Al", 0.5054, 0.0417, 0.7404], ["Al", 0.4975, 0.311, 0.7424], ["O", 0.1795, 0.2382, 0.8192], ["O", 0.4677, 0.6649, 0.6853], ["O", 0.0402, 0.2561, 0.6654], ["Al", 0.6926, 0.1947, 0.274], ["O", 0.3132, 0.4867, 0.2174], ["Ga", 0.7806, 0.3849, 0.3827], ["O", 0.9971, 0.929, 0.3807], ["O", 0.9548, 0.5844, 0.4829], ["O", 0.8312, 0.4795, 0.6534], ["O", 0.7614, 0.9004, 0.5067], ["O", 0.7389, 0.4929, 0.4249], ["O", 0.767, 0.2948, 0.4496], ["H", 0.8922, 0.6007, 0.2071], ["H", 0.3385, 0.215, 0.2445], ["H", 0.3155, 0.5712, 0.2212], ["H", 0.1783, 0.368, 0.2274], ["H", 0.6083, 0.1036, 0.8248], ["H", 0.8191, 0.7587, 0.8381], ["H", 0.3478, 0.0803, 0.9029], ["H", 0.7748, 0.3403, 0.8514]]}, "structure_after_r2scan": {"lattice_angstrom": [[11.46, 0.0, 0.0], [-5.73, 9.924, 0.0], [0.0, 0.0, 25.321]], "sites_fractional": [["Mo", 0.1551, 0.6272, 0.0575], ["Se", 0.8208, 0.2931, 0.992], ["Se", 0.8225, 0.2943, 0.1238], ["Mo", 0.3213, 0.9598, 0.0581], ["Se", 0.9882, 0.6273, 0.9919], ["Se", 0.9887, 0.6274, 0.1226], ["Mo", 0.1552, 0.1278, 0.058], ["Se", 0.8217, 0.7944, 0.9918], ["Se", 0.8218, 0.7938, 0.1236], ["Mo", 0.3221, 0.4623, 0.0587], ["Se", 0.9886, 0.1267, 0.992], ["Se", 0.9877, 0.1269, 0.1235], ["Mo", 0.49, 0.7951, 0.0582], ["Se", 0.1557, 0.4607, 0.992], ["Se", 0.1523, 0.4601, 0.1226], ["Mo", 0.4875, 0.2938, 0.0583], ["Se", 0.1541, 0.9599, 0.9927], ["Se", 0.1545, 0.9604, 0.1237], ["Mo", 0.6561, 0.6279, 0.0575], ["Se", 0.3217, 0.2971, 0.9934], ["Se", 0.3212, 0.2946, 0.124], ["Mo", 0.8217, 0.9604, 0.058], ["Se", 0.4886, 0.628, 0.9923], ["Se", 0.4915, 0.6293, 0.1234], ["Mo", 0.6555, 0.1274, 0.0586], ["Se", 0.3231, 0.7935, 0.9928], ["Se", 0.3219, 0.7932, 0.1238], ["Mo", 0.8213, 0.4598, 0.0576], ["Se", 0.4892, 0.1272, 0.9932], ["Se", 0.4873, 0.1264, 0.124], ["Mo", 0.9876, 0.7939, 0.0578], ["Se", 0.6541, 0.4595, 0.9921], ["Se", 0.6553, 0.4608, 0.1232], ["Mo", 0.9876, 0.2933, 0.0574], ["Se", 0.6557, 0.9616, 0.9926], ["Se", 0.6562, 0.9613, 0.1243], ["Al", 0.9537, 0.5217, 0.6039], ["Ga", 0.459, 0.7381, 0.7497], ["O", 0.0979, 0.2884, 0.2427], ["O", 0.0977, 0.4564, 0.4444], ["O", 0.7554, 0.7211, 0.3301], ["O", 0.3095, 0.3825, 0.4487], ["O", 0.58, 0.8634, 0.5948], ["O", 0.3412, 0.7485, 0.8016], ["O", 0.1711, 0.3618, 0.5444], ["O", 0.6423, 0.2941, 0.2418], ["O", 0.745, 0.2374, 0.3435], ["Al", 0.1606, 0.6354, 0.7938], ["Al", 0.297, 0.1909, 0.8386], ["O", 0.0351, 0.6959, 0.5896], ["Al", 0.4029, 0.8532, 0.4011], ["Al", 0.9553, 0.0257, 0.5259], ["O", 0.0263, 0.1418, 0.4652], ["Al", 0.7039, 0.732, 0.4925], ["O", 0.435, 0.3232, 0.8051], ["O", 0.8227, 0.1508, 0.2609], ["Ga", 0.3459, 0.426, 0.7794], ["O", 0.7004, 0.1141, 0.5353], ["O", 0.8507, 0.5973, 0.2408], ["O", 0.0543, 0.7386, 0.3175], ["O", 0.315, 0.1465, 0.9007], ["Ga", 0.6409, 0.1301, 0.4697], ["Al", 0.4396, 0.1522, 0.5566], ["O", 0.598, 0.5205, 0.6281], ["O", 0.5343, 0.0229, 0.8094], ["Al", 0.6857, 0.4562, 0.2565], ["Ga", 0.761, 0.0494, 0.7521], ["Al", 0.1692, 0.9822, 0.5212], ["Al", 0.4391, 0.8685, 0.8521], ["O", 0.3404, 0.8251, 0.3311], ["O", 0.6347, 0.4073, 0.5183], ["O", 0.9664, 0.5097, 0.3669], ["O", 0.2095, 0.5716, 0.3427], ["Al", 0.2587, 0.7908, 0.6906], ["O", 0.7477, 0.7381, 0.4267], ["Al", 0.2423, 0.2639, 0.5689], ["Al", 0.1299, 0.6376, 0.4724], ["Al", 0.0725, 0.4382, 0.374], ["Al", 0.6918, 0.5859, 0.3806], ["Al", 0.1987, 0.8843, 0.8416], ["O", 0.7253, 0.6948, 0.8437], ["O", 0.3712, 0.5728, 0.602], ["O", 0.5863, 0.531, 0.2506], ["O", 0.257, 0.0112, 0.2944], ["O", 0.7468, 0.4868, 0.3251], ["O", 0.0266, 0.2885, 0.34], ["O", 0.7459, 0.8593, 0.2428], ["Al", 0.1762, 0.7059, 0.3506], ["O", 0.5566, 0.042, 0.2989], ["O", 0.1722, 0.6282, 0.7208], ["Al", 0.7251, 0.2446, 0.5812], ["Ga", 0.6749, 0.0527, 0.3572], ["O", 0.6632, 0.3848, 0.7196], ["O", 0.8182, 0.9964, 0.6916], ["O", 0.0862, 0.4917, 0.6259], ["O", 0.8464, 0.4043, 0.5544], ["Ga", 0.3968, 0.6124, 0.3548], ["O", 0.3043, 0.7737, 0.6248], ["O", 0.2241, 0.0264, 0.8053], ["Al", 0.8188, 0.8566, 0.3754], ["O", 0.55, 0.5769, 0.5113], ["Al", 0.1042, 0.0781, 0.419], ["O", 0.5686, 0.2121, 0.601], ["Al", 0.3651, 0.356, 0.3847], ["O", 0.2096, 0.1908, 0.3704], ["O", 0.5521, 0.8225, 0.8724], ["O", 0.3343, 0.2852, 0.2658], ["Ga", 0.1608, 0.2308, 0.3032], ["Al", 0.9373, 0.3366, 0.7971], ["Al", 0.9745, 0.3095, 0.2752], ["O", 0.7872, 0.6767, 0.5413], ["O", 0.2919, 0.9925, 0.5699], ["O", 0.2194, 0.4171, 0.7263], ["O", 0.3121, 0.4207, 0.3298], ["Al", 0.6058, 0.7376, 0.8328], ["O", 0.4338, 0.8812, 0.7142], ["O", 0.384, 0.2725, 0.5383], ["Al", 0.2097, 0.5158, 0.576], ["O", 0.1918, 0.8913, 0.7009], ["Ga", 0.083, 0.9254, 0.3137], ["O", 0.9376, 0.9449, 0.7751], ["O", 0.2103, 0.6379, 0.5337], ["O", 0.2234, 0.0621, 0.4584], ["Ga", 0.9645, 0.7273, 0.5246], ["O", 0.9225, 0.1724, 0.7843], ["Al", 0.4116, 0.4735, 0.2677], ["Al", 0.8082, 0.8494, 0.7307], ["O", 0.4636, 0.6044, 0.7964], ["O", 0.1224, 0.0974, 0.5577], ["Al", 0.9273, 0.5644, 0.3004], ["O", 0.5181, 0.5178, 0.3822], ["O", 0.9298, 0.38, 0.7286], ["O", 0.7719, 0.6968, 0.7055], ["O", 0.1589, 0.8175, 0.5066], ["O", 0.4197, 0.1357, 0.7307], ["O", 0.782, 0.2812, 0.8287], ["O", 0.877, 0.0611, 0.5824], ["O", 0.0182, 0.0394, 0.285], ["O", 0.6595, 0.8546, 0.7687], ["Al", 0.7079, 0.9711, 0.5566], ["O", 0.087, 0.4721, 0.8157], ["O", 0.5952, 0.9948, 0.4217], ["Al", 0.1927, 0.277, 0.6862], ["Al", 0.847, 0.007, 0.2748], ["O", 0.3286, 0.9103, 0.8815], ["O", 0.4858, 0.6544, 0.291], ["O", 0.9489, 0.4419, 0.267], ["Al", 0.637, 0.5313, 0.5601], ["Al", 0.7742, 0.3206, 0.6945], ["Al", 0.8871, 0.133, 0.6447], ["Al", 0.3864, 0.9909, 0.318], ["Al", 0.4394, 0.5039, 0.654], ["Al", 0.2161, 0.7932, 0.5695], ["O", 0.6794, 0.1461, 0.7276], ["O", 0.1614, 0.1363, 0.7231], ["Al", 0.091, 0.45, 0.6963], ["Al", 0.6537, 0.7069, 0.2737], ["O", 0.4592, 0.738, 0.4054], ["O", 0.8008, 0.2275, 0.639], ["O", 0.4786, 0.1146, 0.4912], ["O", 0.2209, 0.7435, 0.4192], ["O", 0.3992, 0.0177, 0.3887], ["Al", 0.7243, 0.5408, 0.6796], ["Al", 0.4447, 0.7425, 0.6265], ["Ga", 0.1406, 0.3346, 0.4722], ["Al", 0.7906, 0.4439, 0.4871], ["Al", 0.2342, 0.0336, 0.7341], ["O", 0.459, 0.2879, 0.42], ["O", 0.9902, 0.8965, 0.5064], ["O", 0.0937, 0.7325, 0.8163], ["Al", 0.045, 0.1173, 0.7802], ["O", 0.4375, 0.4141, 0.7145], ["O", 0.7823, 0.9769, 0.345], ["Al", 0.3866, 0.1187, 0.4356], ["O", 0.3003, 0.3296, 0.632], ["Ga", 0.4756, 0.3988, 0.4798], ["Al", 0.5069, 0.0452, 0.7401], ["Al", 0.4992, 0.3147, 0.7427], ["O", 0.1849, 0.2457, 0.8174], ["O", 0.4694, 0.6687, 0.6854], ["O", 0.0414, 0.2599, 0.666], ["Al", 0.6922, 0.1964, 0.274], ["O", 0.3134, 0.488, 0.2175], ["Ga", 0.7804, 0.3887, 0.3824], ["O", 0.9981, 0.9323, 0.381], ["O", 0.9566, 0.5887, 0.4829], ["O", 0.8332, 0.4841, 0.6534], ["O", 0.7635, 0.9042, 0.5072], ["O", 0.741, 0.498, 0.425], ["O", 0.7686, 0.2993, 0.4498], ["H", 0.896, 0.6042, 0.2076], ["H", 0.3398, 0.2249, 0.2408], ["H", 0.3146, 0.5724, 0.2192], ["H", 0.1804, 0.3718, 0.227], ["H", 0.608, 0.1062, 0.8248], ["H", 0.8204, 0.7537, 0.8393], ["H", 0.3492, 0.085, 0.905], ["H", 0.774, 0.3397, 0.8538]]}, "definitions": "The barrier for holes is the channel's valence edge less the insulator's, and that for electrons is the insulator's conduction edge less the channel's. By our own rule, the glass's valence edge passes over one filled level for every 20 anions, which in oxides usually puts it 0.2 to 0.7 eV under the highest, and with nitrogen can put it further. Its conduction edge passes over up to as many empty levels that are spread over fewer than ten atoms.", "run_times": ["r²SCAN and HSE06 on the channel in our DFT code, 2 runs (3 to 12 atoms): 10 to 58 s each on 16 vCPUs (AMD EPYC).", "melt, quench and vibrations of the glass with PET-MAD, 6 runs (125 atoms): 2,874 to 4,564 s each on 4 vCPUs (AMD EPYC).", "r²SCAN relaxation of the glass in our DFT code, 6 runs (125 atoms): 117 to 201 s each on 16 vCPUs (AMD EPYC).", "levels of the glass in our DFT code, once with HSE06 and twice with dielectric-dependent PBE0, 6 runs (125 atoms): 174 to 413 s each on 16 vCPUs (AMD EPYC, Intel Xeon).", "melt and quench of the film with PET-MAD, 16 runs (162 atoms): 1,390 to 3,641 s each on 4 vCPUs (AMD EPYC, Intel Xeon).", "relaxation of the sheet on the film with PET-MAD and D3, 16 runs (198 atoms): 428 to 922 s each on 4 vCPUs (AMD EPYC, Intel Xeon).", "r²SCAN+rVV10 relaxation of the stack in our DFT code, 16 runs (198 atoms): 62 to 133 s each on 16 vCPUs (AMD EPYC)."]}